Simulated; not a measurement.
{"formula": "Cu4GaSn", "space_group": "Cmcm", "property": "orbital make-up of the electronic states", "method": {"name": "r²SCAN, with Löwdin's projections of the states", "program": "our DFT code", "known_error": "In our tests on 61 crystals, our DFT code and VASP agreed within 0.05 eV on a centre and 1 point on a share nine times in ten, but another choice of orbitals often changes a share by 10 to 60% of itself, and typically moves a centre by 0.1 eV, or by 0.3 for an early metal's d and 0.7 for a metal's p."}, "notes": ["Our DFT code projects the states on free atoms' orbitals, made orthogonal by Löwdin's method, and our own script averages over energy, so counts and shares are approximate.", "A shell's centre is the mean energy of the middle 80% of its filled states, over all its element's atoms, and its marks are the means around their 10% and 90% points. Its count includes its share of the bonds, so a formally empty shell has one too.", "Energies are from the Fermi level, and states are counted down to −12 eV, or −17 for Ga 4s, Ga 4p, Sn 5s and Sn 5p. A shell may have gaps between its marks, so its centre is a mean and needn't be a level. Weight in a distant band can pull a mark far out, and the centre too.", "Densities of states are of both spins, and are converged to about 5%, except beside narrow peaks and in dips. Those at the Fermi level are averaged over about 0.1 eV, so beside a steep edge they take in its tail.", "The rest of the states lies in shells that aren't named, such as most elements' outer s, or in no orbital, as between the atoms. Most metals' empty p shells aren't projected on, so their neighbours' counts and shares take in part of that weight.", "These states are calculated without spin–orbit coupling, which would split Sn 5p.", "The remaining notes are on the crystal's structure and ground state.", "r²SCAN puts grey tin, the reference for Sn, about 0.1 eV per atom too far below white tin, the metal (against the real difference in Mehl et al., arXiv:2010.07168). So a metal's formation energy can be about 0.1 eV too high for each Sn atom, as our fit to measured intermetallics also finds, with a wide scatter. That changes its energy above the hull only where elemental Sn is a competing phase."], "values": {"filled_shells": {"Cu 3d": {"electrons_per_atom": 9.7, "centre_eV": -3.48, "lower_mark_eV": -4.8, "upper_mark_eV": -2.4}, "Ga 4s": {"electrons_per_atom": 1.4, "centre_eV": -6.98, "lower_mark_eV": -9.8, "upper_mark_eV": -1.7}, "Ga 4p": {"electrons_per_atom": 2.7, "centre_eV": -3.9, "lower_mark_eV": -7.7, "upper_mark_eV": -0.5}, "Sn 5s": {"electrons_per_atom": 1.6, "centre_eV": -7.44, "lower_mark_eV": -10.5, "upper_mark_eV": -1.9}, "Sn 5p": {"electrons_per_atom": 2.9, "centre_eV": -3.65, "lower_mark_eV": -7.8, "upper_mark_eV": -0.7}}, "states_at_the_fermi_level_per_eV_per_atom": 0.29, "mean_states_per_eV_per_atom_in_ranges_from_the_fermi_level": {"−1.5 to 0 eV": 0.33, "−0.3 to 0 eV": 0.3, "0 to 0.3 eV": 0.27, "0 to 1.5 eV": 0.26}, "shares_at_the_fermi_level_percent": {"Ga 4p": 28, "Cu 3d": 23, "Sn 5p": 22, "Sn 5s": 4, "Ga 4s": 3, "the rest": 19}, "states_at_the_fermi_level_per_eV_per_atom_of_its_element": {"Cu 3d": 0.098, "Ga 4s": 0.052, "Ga 4p": 0.49, "Sn 5s": 0.076, "Sn 5p": 0.39}}, "structure": {"cell": {"a": 3.784, "b": 17.698, "c": 5.1}, "sites": [["Cu", "4a", 0, 0, 0], ["Cu", "4c", 0, 0.4263, 0.25], ["Cu", "8f", 0, 0.1414, 0.4996], ["Ga", "4c", 0, 0.5723, 0.25], ["Sn", "4c", 0, 0.2731, 0.25]], "relaxed_in": "r²SCAN", "starting_structure": "a calculated one from the Alexandria database"}, "ground_state": {"method": "r²SCAN", "program": "our DFT code", "energy_above_hull_meV_per_atom": 27, "magnetic_order": "none"}, "notes_on_the_results": {"notes": ["Within 1.5 eV of the Fermi level the density of states, per eV and atom and averaged over about 0.1 eV, is highest (0.41) at the lower end of that range. Within 1.5 eV of the Fermi level it is lowest (0.22) at +1.25 eV."]}, "run_times": {"this_property": ["Our DFT code, r²SCAN single point with density of states (12 atoms, 700 k-points, 4,212-point k-mesh for the density of states): 69 s on 16 vCPUs (AMD EPYC)."]}}